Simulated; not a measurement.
{"formula": "ScCoGe", "space_group": "P4/nmm", "property": "magnetic ground state among collinear orders", "method": {"name": "r²SCAN", "program": "dft", "known_error": "On metals of V to Ni other than oxides and halides in our tests, it told rightly whether a magnet has a net moment or is an antiferromagnet in 82 of 96, made strong magnets' net moments 14% too large on average, and gave moments to 13 of 22 that have no magnetic order. Its competing phases and elements may have used any of our builds. Put on one zero, their energies agreed within 0.13 meV per atom in nine of ten, but about one magnetic run in fifty ended in another state."}, "notes": ["The moments are spins alone, and a site's is that within a sphere whose radius is about 0.4 of its atom's shortest bond.", "r²SCAN puts the magnetic metals Cr, Fe and Co too low in energy beside many of their compounds, so one that has been made can seem unstable, most of all where that element is among its competing phases.", "Plain r²SCAN's moments in the antiferromagnetic metals that we tested were about right where the measured ones are large, but 1 to 2 μB too high where those are about 2 μB or less. Plain r²SCAN also gives moments, small or large, to many metals that have no magnetic order."], "caution": "Some of these results are doubtful; see the notes after them.", "values": {"magnetic_order": "antiferromagnetic", "kind_of_order_is_decided_in_this_method": true, "net_moment_μB_per_formula_unit": 0.0, "site_moments_μB": {"Co": [0.98, -0.98]}, "list_of_orders": [{"order": "the ground state's order (spins opposed in all of the Co–Co pairs at 2.73 Å and none at 6.34 Å)", "energy_meV_per_magnetic_atom": -14.5}, {"order": "spins opposed in all of the Co–Co pairs at 2.73 Å and half at 6.34 Å", "energy_meV_per_magnetic_atom": -12.7}, {"order": "spins opposed in all of the Co–Co pairs at 2.73 Å and all at 6.34 Å (0.7 μB on Co)", "energy_meV_per_magnetic_atom": -10.2}, {"order": "no moments", "energy_meV_per_magnetic_atom": 0}]}, "structure": {"origin_choice": 2, "cell": {"a": 3.889, "c": 6.328}, "sites": [["Sc", "2c", 0.25, 0.25, 0.3074], ["Co", "2a", 0.75, 0.25, 0], ["Ge", "2c", 0.25, 0.25, 0.7721]], "relaxed_in": "r²SCAN", "starting_structure": "a calculated one from the Alexandria database"}, "ground_state": {"method": "r²SCAN", "program": "dft", "energy_above_hull_meV_per_atom": 39}, "notes_on_the_results": {"notes": ["By their coarse meshes of k-points, the list's energies can be several meV off.", "The crystal lies 39 meV per atom above another structure of this formula, one from the Materials Project in space group Pnma.", "Spins are opposed in all of the Co–Co pairs at 2.75 Å and in none at 3.89 Å. The spins form alternating (100) layers, 1.9 Å apart.", "This is the lowest state found from 11 collinear starts. The list's distances and energies, per Co, are from rougher runs with fewer k-points, on the structure relaxed from parallel spins. With the two compared states relaxed and with the full k-points, this state lies 23 meV per Co below the state without moments."]}}